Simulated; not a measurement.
{"series": "Reductive elimination of H–OiPr from MH3(OiPr), in the gas", "what_changes": "the central atom, M", "about": "These values are gathered from the members' own records, and the series may have further members that aren't given here. A pair of members is compared in the methods that have both. The methods disagree on it if two put it in opposite orders, each by more than any stated margin, and it's otherwise too close to tell if one is within that margin. Signs are counted likewise. A percentage is null where the mean size is within the margin. Agreement between methods doesn't show that they're right.", "quantities": [{"quantity": "the reaction's enthalpy at 298 K, in kJ/mol", "methods_and_checks": ["Single points, in Gaussian bases, on PBE0-D3(BJ) structures, with shared vibrational and spin–orbit terms. CCSD(T) is in a triple-zeta basis, with MP2's correction to quadruple zeta. A member may never have been made. The check that follows covers only the members that are marked as within it. On 16 measured enthalpies of reductive elimination (of H2, CH4, SiH4 or a halogen, mostly from groups 13 and 14), ωB97M-V is off by a mean of 11 kJ/mol (3.7%), and passes the marks that were set beforehand."], "members": [{"member": "SiH3(OiPr)", "ωB97M-V": 308.7, "PBE0-D3(BJ)": 316.8, "r²SCAN-D4": 330.8, "ωB97M(2)": 314.5, "CCSD(T)": 312.7}, {"member": "GeH3(OiPr)", "ωB97M-V": 162.3, "PBE0-D3(BJ)": 172.3, "r²SCAN-D4": 185.2, "ωB97M(2)": 176.0, "CCSD(T)": 170.1}, {"member": "SnH3(OiPr)", "ωB97M-V": 92.3, "PBE0-D3(BJ)": 92.6, "r²SCAN-D4": 104.0, "ωB97M(2)": 98.2, "CCSD(T)": 90.3}], "agreement": {"margin": 4.0, "all methods": {"on_each_member's_sign": {"agree": 3, "disagree": 0}, "on_each_pair's_order": {"agree": 3, "disagree": 0}}, "PBE0-D3(BJ) against ωB97M-V": {"on_each_member's_sign": {"agree": 3, "disagree": 0}, "on_each_pair's_order": {"agree": 3, "disagree": 0}, "mean_difference": 6.13, "mean_absolute_difference_as_percent_of_the_mean_size": 3.3, "mean_absolute_difference_in_changes_between_members_as_percent_of_their_mean_size": 4.5}, "r²SCAN-D4 against ωB97M-V": {"on_each_member's_sign": {"agree": 3, "disagree": 0}, "on_each_pair's_order": {"agree": 3, "disagree": 0}, "mean_difference": 18.9, "mean_absolute_difference_as_percent_of_the_mean_size": 10.1, "mean_absolute_difference_in_changes_between_members_as_percent_of_their_mean_size": 5.2}, "ωB97M(2) against ωB97M-V": {"on_each_member's_sign": {"agree": 3, "disagree": 0}, "on_each_pair's_order": {"agree": 3, "disagree": 0}, "mean_difference": 8.47, "mean_absolute_difference_as_percent_of_the_mean_size": 4.5, "mean_absolute_difference_in_changes_between_members_as_percent_of_their_mean_size": 3.7}, "CCSD(T) against ωB97M-V": {"on_each_member's_sign": {"agree": 3, "disagree": 0}, "on_each_pair's_order": {"agree": 3, "disagree": 0}, "mean_difference": 3.27, "mean_absolute_difference_as_percent_of_the_mean_size": 2.4, "mean_absolute_difference_in_changes_between_members_as_percent_of_their_mean_size": 4.5}}}, {"quantity": "the saddle point's enthalpy over the separate reactants at 298 K, in kJ/mol", "methods_and_checks": ["Single points, in Gaussian bases, on PBE0-D3(BJ) structures, with shared vibrational and spin–orbit terms. CCSD(T) is in a triple-zeta basis, with MP2's correction to quadruple zeta. A member may never have been made. The check that follows covers only the members that are marked as within it. A check on 9 measured activation energies (of β-hydride elimination from alkyls of B, Al and Ga, and of the decay of SiH4, Si2H6 and GeH4) missed its marks, as only 5 gave a saddle in PBE0. With ωB97M-V added for such saddles, 9 of the same cases give one, and ωB97M-V is off by a mean of 10 kJ/mol (6.3%), and most on Si2H6, whose saddle lies under its products. Its changes between like molecules are 83% off, and too few are clear for a verdict."], "members": [{"member": "SiH3(OiPr)", "ωB97M-V": 312.8, "PBE0-D3(BJ)": 301.0, "r²SCAN-D4": 297.3, "ωB97M(2)": 317.4, "CCSD(T)": 317.1}, {"member": "GeH3(OiPr)", "ωB97M-V": 231.6, "PBE0-D3(BJ)": 221.5, "r²SCAN-D4": 212.1, "ωB97M(2)": 234.7, "CCSD(T)": 230.5}, {"member": "SnH3(OiPr)", "ωB97M-V": 198.1, "PBE0-D3(BJ)": 183.3, "r²SCAN-D4": 172.8, "ωB97M(2)": 196.3, "CCSD(T)": 190.0}], "agreement": {"margin": 4.0, "all methods": {"on_each_member's_sign": {"agree": 3, "disagree": 0}, "on_each_pair's_order": {"agree": 3, "disagree": 0}}, "PBE0-D3(BJ) against ωB97M-V": {"on_each_member's_sign": {"agree": 3, "disagree": 0}, "on_each_pair's_order": {"agree": 3, "disagree": 0}, "mean_difference": -12.2, "mean_absolute_difference_as_percent_of_the_mean_size": 4.9, "mean_absolute_difference_in_changes_between_members_as_percent_of_their_mean_size": 4.1}, "r²SCAN-D4 against ωB97M-V": {"on_each_member's_sign": {"agree": 3, "disagree": 0}, "on_each_pair's_order": {"agree": 3, "disagree": 0}, "mean_difference": -20.1, "mean_absolute_difference_as_percent_of_the_mean_size": 8.1, "mean_absolute_difference_in_changes_between_members_as_percent_of_their_mean_size": 8.5}, "ωB97M(2) against ωB97M-V": {"on_each_member's_sign": {"agree": 3, "disagree": 0}, "on_each_pair's_order": {"agree": 3, "disagree": 0}, "mean_difference": 1.97, "mean_absolute_difference_as_percent_of_the_mean_size": 1.3, "mean_absolute_difference_in_changes_between_members_as_percent_of_their_mean_size": 5.6}, "CCSD(T) against ωB97M-V": {"on_each_member's_sign": {"agree": 3, "disagree": 0}, "on_each_pair's_order": {"agree": 3, "disagree": 0}, "mean_difference": -1.63, "mean_absolute_difference_as_percent_of_the_mean_size": 1.8, "mean_absolute_difference_in_changes_between_members_as_percent_of_their_mean_size": 10.8}}}]}